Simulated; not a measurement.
{"formula": "Ca2MgSn3Te6", "space_group": "C2/m", "property": "Bader charges", "method": {"name": "r²SCAN+rVV10, with Bader's analysis of the density", "program": "our DFT code", "known_error": "In our tests on over 100 crystals, our DFT code's and VASP's mean charges of an element differed by 0.01 e in the median, and by about 0.3 e at most, in perchlorates, where our DFT code's match a calculation with all the electrons."}, "notes": ["A Bader charge is not an oxidation state: in a salt it's usually smaller, and in an alloy it also counts how the atoms share the space.", "Our own script averages the atoms' charges, and gives any maximum of the density on a bond between two like atoms of a non-metal or metalloid to those atoms.", "The values leave out spin–orbit coupling.", "The remaining notes are on the crystal's structure and ground state.", "Without spin–orbit coupling, a narrow gap in r²SCAN+rVV10 of a compound of Sb, Te, Hg or Tl can be too wide as well as too narrow."], "values": {"mean_charges_e": {"Ca": 1.45, "Mg": 1.62, "Sn": 0.78, "Te": -1.14}, "mean_basin_volumes_Å3": {"Ca": 14.8, "Mg": 7.4, "Sn": 25.6, "Te": 43.8}}, "structure": {"cell": {"a": 19.424, "b": 4.456, "c": 8.95, "beta": 103.52}, "sites": [["Ca", "4i", 0.3347, 0, 0.6676], ["Mg", "2a", 0, 0, 0], ["Sn", "2c", 0, 0, 0.5], ["Sn", "4i", 0.3343, 0, 0.164], ["Te", "4i", 0.1578, 0, 0.0803], ["Te", "4i", 0.1671, 0, 0.5829], ["Te", "4i", 0.4977, 0, 0.2364]], "relaxed_in": "r²SCAN+rVV10", "starting_structure": "a calculated one from the Alexandria database"}, "ground_state": {"method": "r²SCAN+rVV10", "program": "our DFT code", "energy_above_hull_meV_per_atom": 62, "magnetic_order": "none"}, "run_times": {"this_property": ["Our DFT code, r²SCAN+rVV10 single point with Bader charges (12 atoms, 120 k-points): 17 s on 16 vCPUs (AMD EPYC)."]}}